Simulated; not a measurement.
{"formula": "Ba12Sr3Mg", "space_group": "P4/mmm", "property": "magnetic ground state among collinear orders", "method": {"name": "r²SCAN", "program": "dft", "known_error": "On metals with no moment on V to Ni or in an f shell in our tests, it told rightly whether a magnet has a net moment or is an antiferromagnet in 4 of 7, gave moments to 7 of 18 that have no magnetic order, and made weak magnets' moments several times too large. Its competing phases and elements may have used any of our builds. Put on one zero, their energies agreed within 0.13 meV per atom in nine of ten, but about one magnetic run in fifty ended in another state."}, "notes": ["The moments are spins alone, and a site's is that within a sphere whose radius is about 0.4 of its atom's shortest bond.", "A label such as Ba1 counts that element's sites, in the structure's order.", "The polarisation is averaged over about 0.1 eV."], "caution": "Some of these results are doubtful; see the notes after them.", "values": {"magnetic_order": "ferrimagnetic", "kind_of_order_is_decided_in_this_method": true, "net_moment_μB_per_formula_unit": 0.13, "magnetisation_T": 0.002, "site_moments_μB": {"Ba1": 0.04, "Ba2": -0.05, "Ba3": 0.05, "Ba4": 0.04, "Sr1": 0.04, "Mg": -0.09}, "spin_polarisation_at_fermi_level_percent": 13, "list_of_orders": [{"order": "weak moments", "energy_meV_per_magnetic_atom": 0}, {"order": "parallel spins", "energy_meV_per_magnetic_atom": 48}, {"order": "no moments", "energy_meV_per_magnetic_atom": 70}]}, "structure": {"cell": {"a": 6.87, "c": 20.811}, "sites": [["Ba", "1a", 0, 0, 0], ["Ba", "1b", 0, 0, 0.5], ["Ba", "2g", 0, 0, 0.2584], ["Ba", "4i", 0, 0.5, 0.1291], ["Ba", "4i", 0, 0.5, 0.3889], ["Sr", "1c", 0.5, 0.5, 0], ["Sr", "2h", 0.5, 0.5, 0.2567], ["Mg", "1d", 0.5, 0.5, 0.5]], "relaxed_in": "r²SCAN", "starting_structure": "a calculated one from the Alexandria database"}, "ground_state": {"method": "r²SCAN", "program": "dft", "energy_above_hull_meV_per_atom": 46}, "notes_on_the_results": {"notes": ["By their coarse meshes of k-points, the list's energies can be several meV off.", "Spins are parallel out to 4.86 Å, and opposed in all of the Ba2–Ba3 pairs at 5.03 Å and in none of the Ba2–Ba2 pairs at 6.87 Å. DFT often gives a metal weak moments that the real one lacks, so this one's may not be real.", "This is the lowest state found from 11 collinear starts. The list's distances and energies, per magnetic atom, are from rougher runs with fewer k-points, on the structure relaxed from parallel spins. With the two compared states relaxed and with the full k-points, the best other state whose large spins aren't parallel, which has no moments, lies 51 meV per magnetic atom higher. The atoms that count as magnetic here are 1/4 of the Ba and all of the Mg."]}}